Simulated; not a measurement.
{"formula": "CaAl2Si6O16·5H2O", "space_group": "P2_1", "property": "electric field gradients and quadrupole couplings", "method": {"name": "r²SCAN", "program": "dft", "known_error": "In our tests on 74 crystals, 83 quadrupole couplings of various elements lay typically 10% from the measured ones, and within 25% four times in five, though small ones can be far off."}, "notes": ["The gradients are for atoms at rest. Vzz is the tensor's principal value of largest size. A coupling is the size of eQVzz/h, for the isotope's tabulated quadrupole moment Q (Stone, IAEA, INDC(NDS)-0833, 2021). A site's number counts its element's sites in the structure's order.", "Our tests had no ²H. Where water or a CH₃, NH₃ or NH₄ group turns, a measured coupling is an average, and can be far smaller.", "The remaining notes are on the crystal's structure and ground state.", "The gap in r²SCAN is typically 20 to 30% too narrow, by our tests."], "caution": "Some of these results are doubtful; see the notes after them.", "values": {"sites": {"Ca": {"Vzz_1e21_V_per_m2": 1.56, "asymmetry": 0.82, "isotope": "43Ca", "quadrupole_coupling_size_MHz": 1.54, "highest_NQR_line_MHz": 0.307}, "Al1": {"Vzz_1e21_V_per_m2": 0.81, "asymmetry": 0.82, "Vzz_axis": "at 49° to its shortest bond (to O)", "isotope": "27Al", "quadrupole_coupling_size_MHz": 2.88, "highest_NQR_line_MHz": 0.785}, "Al2": {"Vzz_1e21_V_per_m2": 0.52, "asymmetry": 0.84, "Vzz_axis": "at 47° to its shortest bond (to O)", "isotope": "27Al", "quadrupole_coupling_size_MHz": 1.85, "highest_NQR_line_MHz": 0.502}, "H1": {"Vzz_1e21_V_per_m2": 3.72, "asymmetry": 0.14, "isotope": "2H", "quadrupole_coupling_size_MHz": 0.257, "highest_NQR_line_MHz": 0.202}, "H2": {"Vzz_1e21_V_per_m2": 3.86, "asymmetry": 0.11, "isotope": "2H", "quadrupole_coupling_size_MHz": 0.267, "highest_NQR_line_MHz": 0.208}, "H3": {"Vzz_1e21_V_per_m2": 3.93, "asymmetry": 0.12, "isotope": "2H", "quadrupole_coupling_size_MHz": 0.271, "highest_NQR_line_MHz": 0.211}, "H4": {"Vzz_1e21_V_per_m2": 3.95, "asymmetry": 0.12, "isotope": "2H", "quadrupole_coupling_size_MHz": 0.273, "highest_NQR_line_MHz": 0.213}, "H5": {"Vzz_1e21_V_per_m2": 3.66, "asymmetry": 0.14, "isotope": "2H", "quadrupole_coupling_size_MHz": 0.253, "highest_NQR_line_MHz": 0.199}, "H6": {"Vzz_1e21_V_per_m2": 3.42, "asymmetry": 0.14, "isotope": "2H", "quadrupole_coupling_size_MHz": 0.236, "highest_NQR_line_MHz": 0.186}, "H7": {"Vzz_1e21_V_per_m2": 4.18, "asymmetry": 0.11, "isotope": "2H", "quadrupole_coupling_size_MHz": 0.289, "highest_NQR_line_MHz": 0.224}, "H8": {"Vzz_1e21_V_per_m2": 3.77, "asymmetry": 0.12, "isotope": "2H", "quadrupole_coupling_size_MHz": 0.26, "highest_NQR_line_MHz": 0.203}, "H9": {"Vzz_1e21_V_per_m2": 3.5, "asymmetry": 0.11, "isotope": "2H", "quadrupole_coupling_size_MHz": 0.242, "highest_NQR_line_MHz": 0.188}, "H10": {"Vzz_1e21_V_per_m2": 4.02, "asymmetry": 0.11, "isotope": "2H", "quadrupole_coupling_size_MHz": 0.278, "highest_NQR_line_MHz": 0.216}, "Si1": {"Vzz_1e21_V_per_m2": -1.77, "asymmetry": 0.89}, "Si2": {"Vzz_1e21_V_per_m2": -1.88, "asymmetry": 0.43}, "Si3": {"Vzz_1e21_V_per_m2": 0.82, "asymmetry": 0.48}, "Si4": {"Vzz_1e21_V_per_m2": 1.84, "asymmetry": 0.7}, "Si5": {"Vzz_1e21_V_per_m2": -1.93, "asymmetry": 0.6}, "Si6": {"Vzz_1e21_V_per_m2": 1.26, "asymmetry": 0.73}, "O1": {"Vzz_1e21_V_per_m2": 6.62, "asymmetry": 0.37, "isotope": "17O", "quadrupole_coupling_size_MHz": 4.1, "highest_NQR_line_MHz": 1.2}, "O2": {"Vzz_1e21_V_per_m2": -14.6, "asymmetry": 0.81, "isotope": "17O", "quadrupole_coupling_size_MHz": 9.03, "highest_NQR_line_MHz": 2.47}, "O3": {"Vzz_1e21_V_per_m2": 8.95, "asymmetry": 0.1, "isotope": "17O", "quadrupole_coupling_size_MHz": 5.54, "highest_NQR_line_MHz": 1.66}, "O4": {"Vzz_1e21_V_per_m2": -14.4, "asymmetry": 0.76, "isotope": "17O", "quadrupole_coupling_size_MHz": 8.93, "highest_NQR_line_MHz": 2.46}, "O5": {"Vzz_1e21_V_per_m2": -14.9, "asymmetry": 0.79, "isotope": "17O", "quadrupole_coupling_size_MHz": 9.24, "highest_NQR_line_MHz": 2.53}, "O6": {"Vzz_1e21_V_per_m2": -13.9, "asymmetry": 0.84, "isotope": "17O", "quadrupole_coupling_size_MHz": 8.59, "highest_NQR_line_MHz": 2.34}, "O7": {"Vzz_1e21_V_per_m2": 8.03, "asymmetry": 0.42, "isotope": "17O", "quadrupole_coupling_size_MHz": 4.97, "highest_NQR_line_MHz": 1.44}, "O8": {"Vzz_1e21_V_per_m2": 6.01, "asymmetry": 0.51, "isotope": "17O", "quadrupole_coupling_size_MHz": 3.72, "highest_NQR_line_MHz": 1.07}, "O9": {"Vzz_1e21_V_per_m2": 8.56, "asymmetry": 0.35, "isotope": "17O", "quadrupole_coupling_size_MHz": 5.3, "highest_NQR_line_MHz": 1.55}, "O10": {"Vzz_1e21_V_per_m2": 6.07, "asymmetry": 0.51, "isotope": "17O", "quadrupole_coupling_size_MHz": 3.75, "highest_NQR_line_MHz": 1.08}, "O11": {"Vzz_1e21_V_per_m2": 9.2, "asymmetry": 0.17, "isotope": "17O", "quadrupole_coupling_size_MHz": 5.69, "highest_NQR_line_MHz": 1.7}, "O12": {"Vzz_1e21_V_per_m2": 9.13, "asymmetry": 0.18, "isotope": "17O", "quadrupole_coupling_size_MHz": 5.65, "highest_NQR_line_MHz": 1.68}, "O13": {"Vzz_1e21_V_per_m2": 8.54, "asymmetry": 0.24, "isotope": "17O", "quadrupole_coupling_size_MHz": 5.28, "highest_NQR_line_MHz": 1.57}, "O14": {"Vzz_1e21_V_per_m2": 6.12, "asymmetry": 0.43, "isotope": "17O", "quadrupole_coupling_size_MHz": 3.79, "highest_NQR_line_MHz": 1.1}, "O15": {"Vzz_1e21_V_per_m2": 6.94, "asymmetry": 0.3, "isotope": "17O", "quadrupole_coupling_size_MHz": 4.29, "highest_NQR_line_MHz": 1.27}, "O16": {"Vzz_1e21_V_per_m2": 5.92, "asymmetry": 0.44, "isotope": "17O", "quadrupole_coupling_size_MHz": 3.66, "highest_NQR_line_MHz": 1.06}, "O17": {"Vzz_1e21_V_per_m2": 6.45, "asymmetry": 0.39, "isotope": "17O", "quadrupole_coupling_size_MHz": 4.0, "highest_NQR_line_MHz": 1.17}, "O18": {"Vzz_1e21_V_per_m2": 9.53, "asymmetry": 0.1, "isotope": "17O", "quadrupole_coupling_size_MHz": 5.9, "highest_NQR_line_MHz": 1.77}, "O19": {"Vzz_1e21_V_per_m2": -13.8, "asymmetry": 0.84, "isotope": "17O", "quadrupole_coupling_size_MHz": 8.52, "highest_NQR_line_MHz": 2.32}, "O20": {"Vzz_1e21_V_per_m2": 8.78, "asymmetry": 0.34, "isotope": "17O", "quadrupole_coupling_size_MHz": 5.44, "highest_NQR_line_MHz": 1.6}, "O21": {"Vzz_1e21_V_per_m2": 6.73, "asymmetry": 0.45, "isotope": "17O", "quadrupole_coupling_size_MHz": 4.16, "highest_NQR_line_MHz": 1.2}}}, "structure": {"cell": {"a": 7.271, "b": 17.4, "c": 7.451, "beta": 105.41}, "sites": [["Ca", "2a", 0.1952, 0.0003, 0.1492], ["Al", "2a", 0.2587, 0.8751, 0.5638], ["Al", "2a", 0.407, 0.644, 0.7568], ["H", "2a", -0.0064, 0.6409, 0.703], ["H", "2a", 0.0143, 0.5823, 0.1941], ["H", "2a", 0.0689, 0.0075, 0.7424], ["H", "2a", 0.0373, 0.85, 0.9756], ["H", "2a", 0.1979, 0.1616, 0.2472], ["H", "2a", 0.1699, 0.8355, 0.1768], ["H", "2a", 0.2144, 0.4404, 0.8687], ["H", "2a", 0.2148, 0.5282, 0.8921], ["H", "2a", 0.4239, 0.9195, 0.9349], ["H", "2a", 0.4649, 0.0054, 0.9183], ["Si", "2a", 0.1328, 0.7135, 0.4001], ["Si", "2a", 0.1715, 0.3854, 0.4071], ["Si", "2a", 0.2833, 0.2688, 0.7383], ["Si", "2a", 0.3734, 0.3006, 0.159], ["Si", "2a", 0.3973, 0.6417, 0.1864], ["Si", "2a", 0.4805, 0.5132, 0.4812], ["O", "2a", 0.0498, 0.9018, 0.6192], ["O", "2a", 0.0874, 0.0448, 0.8425], ["O", "2a", 0.0983, 0.2144, 0.6739], ["O", "2a", 0.103, 0.1214, 0.24], ["O", "2a", 0.1307, 0.4844, 0.852], ["O", "2a", 0.1499, 0.8684, 0.0667], ["O", "2a", 0.1947, 0.3345, 0.2302], ["O", "2a", 0.1941, 0.6735, 0.6016], ["O", "2a", 0.2011, 0.6609, 0.2455], ["O", "2a", 0.2132, 0.7997, 0.403], ["O", "2a", 0.2756, 0.3377, 0.5926], ["O", "2a", 0.2805, 0.4669, 0.4137], ["O", "2a", 0.2961, 0.3112, 0.9341], ["O", "2a", 0.3391, 0.9552, 0.4619], ["O", "2a", 0.3589, 0.6217, 0.9696], ["O", "2a", 0.4092, 0.2116, 0.2125], ["O", "2a", 0.4379, 0.8513, 0.7625], ["O", "2a", 0.468, 0.216, 0.7534], ["O", "2a", 0.443, 0.9675, 0.0056], ["O", "2a", 0.4938, 0.566, 0.3032], ["O", "2a", 0.495, 0.5637, 0.6651]], "relaxed_in": "r²SCAN", "starting_structure": "a measured one from the Crystallography Open Database"}, "ground_state": {"method": "r²SCAN", "program": "dft", "energy_above_hull_meV_per_atom": 6, "magnetic_order": "none"}, "notes_on_the_results": {"notes": ["By Löwdin's projections, Al1's p orbital along the axis of Vzz holds 0.38 electrons, and the two across it 0.38 each on average; Al2's p orbital along the axis of Vzz holds 0.37 electrons, and the two across it 0.38 each on average. These counts move charge from anions to cations, so they compare only between sites with like neighbours, and to about 0.03 electron. In our tests an imbalance of under 0.2 electron followed the gradient poorly.", "Where the asymmetry is near 1, Vzz's sign and axis say little."]}, "run_times": {"this_property": ["r²SCAN single point with electric field gradients (80 atoms, 60 k-points): 52 s on 16 vCPUs (AMD EPYC).", "r²SCAN single point (80 atoms, 60 k-points): 1.8 min on 16 vCPUs (AMD EPYC).", "Together these used 43 vCPU-minutes."]}}